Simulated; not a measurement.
{"material": "amorphous SiO₂/largely crystalline HfO₂ with an oxide layer of 75% Ga and 25% W", "family": "dipole layers between amorphous silica and largely crystalline hafnia", "design": {"dopant": "W", "codopant": "Ga", "share": 75}, "added_cations_1e14_per_cm2": {"Ga": 5.44, "W": 1.81}, "method": "Learned potentials made this structure. NEP89 quenched the two films, and PET-MAD relaxed them, and then, with every mass set to 25 u, melted the middle of the stack at 5000 K, held it at 3200 K for 4.5 ps, cooled it to 1400 K in 9 ps and then to 100 K, and relaxed it. r²SCAN at 500 eV (PAW, Γ point, dipole correction) then relaxed it for up to 12 steps, towards 0.12 eV/Å. Atoms tagged 0 stayed where the potentials put them, and those tagged 2 moved as one body. The undoped stacks' and crystalline oxides' values were calculated beforehand in the DFT code, with the same PAW files. A threshold shift is the vacuum step of a blank, which is the same stack with a layer of HfO₂, less this stack's.", "check_against_measurements": "This method missed its check: for six elements, differences between mean shifts were 0.32 V off, where 0.25 was allowed and predicting no change gives 0.44. That supports a large change's direction, and not its size. The other quantities are unchecked. No measured shift was compared for Ga. No measured shift was compared for W.", "limits": "There is no silicon channel, gate metal or fixed charge, and the layer was put at the interface by hand. The potentials have no explicit long-range electrostatics. PET-MAD's energies favour large dipoles more than r²SCAN's do, so it probably exaggerates differences between layers. The slab's free faces can set its gap. The melt's height is fixed by an assumed volume for each oxide, which the added thickness mostly repeats.", "note": "This is one small glass. Its step scatters from glass to glass by 0.6 to 1.2 V, depending on the layer, so only the mean of many is a prediction. A state's shares are as the DFT code divides it among the atoms, and another division would give other shares.", "zero_of_the_shifts": "The blank only adds HfO₂ to HfO₂, which should shift nothing, yet its vacuum step lies 0.26 ± 0.05 V from that of the stack with no layer, for an unknown cause. So the zero of these shifts is unsure by about that much, and those from the blank were mostly more negative than the measured ones.", "threshold_shift_of_all_cells_V": {"mean": 0.185, "standard_error": 0.071, "cells": 127, "mean_from_the_stack_with_no_layer": 0.453}, "r2SCAN": {"vacuum_step_hafnia_less_silica_eV": -1.175, "slab_gap_eV": 3.485, "highest_filled_state_shares": {"Si": 0.0, "O": 0.96, "Hf": 0.02, "W": 0.01, "Ga": 0.01}, "lowest_empty_state_shares": {"Si": 0.01, "O": 0.37, "Hf": 0.04, "W": 0.55, "Ga": 0.03}, "threshold_shift_V": -1.227, "largest_force_left_eV_per_angstrom": 0.1, "dopants": {"Ga": {"effective_coordination_number": 4.05, "oxygen_bond_angstrom": 1.87, "share_of_its_oxygens_on_Si": 0.39, "share_of_its_oxygens_on_Hf": 0.48}, "W": {"effective_coordination_number": 4.48, "oxygen_bond_angstrom": 1.835, "share_of_its_oxygens_on_Si": 0.1, "share_of_its_oxygens_on_Hf": 0.3}}, "Si_O_Si_bridges": 43, "oxygens_on_one_Si": 10, "O_O_bonds": 0}, "structure_from_the_learned_potentials": {"cell_angstrom": [10.5, 10.5, 29.0], "elements": "Si O O O O O Si Si Si O O Si O O O O Si O Si O O Si Si O O O Si O O Si O O Si Si O Si O Si O O Si Si Si O O O O O Si O O O O O O O O O Si O O O Si O Si O Si O O O Si O Hf Hf Hf O O O O O O O O O O O O Hf Hf Hf O O Hf Hf Hf O Hf Hf O Hf Hf O O O O O Hf O O O Hf Hf O Hf O O O Hf O Hf O O O O O O O O Hf O O O O O O Hf Hf Hf O Hf O O O O O W O Ga O O O Ga O Ga O O Ga O O W O O Ga O O Ga O", "tags": "11100010111010010101100000010100011110001100100101010010101101101001010122221122211221111112112221212121112211112111221221111222221221212221112211111111111111111111111", "positions_angstrom": [[9.787, 6.813, 10.526], [9.146, 5.465, 9.858], [4.904, 0.508, 10.099], [1.648, 9.165, 5.614], [3.771, 7.743, 5.236], [7.476, 1.032, 5.877], [0.59, 4.192, 13.365], [8.667, 5.42, 8.29], [6.263, 4.342, 14.929], [1.032, 3.004, 14.479], [3.905, 2.378, 13.549], [5.131, 8.196, 6.023], [10.199, 9.38, 12.541], [7.151, 5.95, 8.17], [3.136, 3.356, 7.179], [7.717, 8.673, 12.257], [9.757, 3.975, 6.268], [8.263, 10.067, 15.697], [4.71, 3.02, 7.151], [3.096, 2.344, 10.561], [1.941, 4.288, 9.429], [0.182, 9.459, 6.23], [2.316, 7.725, 5.932], [6.136, 0.165, 7.899], [9.752, 8.157, 5.893], [8.655, 4.036, 7.456], [6.038, 0.501, 6.34], [1.837, 9.416, 10.889], [9.465, 2.635, 5.463], [2.328, 3.732, 10.913], [4.958, 1.707, 6.213], [1.26, 6.576, 5.513], [10.224, 6.617, 6.078], [2.167, 7.846, 10.832], [1.023, 3.697, 11.863], [4.654, 2.095, 10.109], [4.252, 6.565, 14.485], [5.891, 5.716, 7.181], [1.317, 1.88, 8.481], [0.708, 3.971, 6.985], [6.145, 10.217, 9.429], [4.684, 3.412, 12.592], [0.189, 0.71, 8.64], [9.818, 6.382, 7.649], [7.604, 0.004, 10.17], [0.458, 9.828, 7.806], [9.933, 0.17, 5.514], [5.466, 2.806, 11.314], [9.016, 1.282, 6.23], [1.456, 5.422, 13.91], [6.062, 6.858, 6.007], [0.033, 0.506, 10.278], [9.345, 1.273, 7.851], [4.539, 5.926, 8.073], [3.449, 7.567, 9.88], [2.402, 7.455, 7.542], [8.909, 8.093, 9.988], [9.585, 5.311, 5.34], [0.733, 10.335, 11.642], [3.484, 4.499, 11.938], [4.741, 8.423, 7.594], [2.598, 7.445, 12.295], [9.136, 8.205, 12.93], [5.104, 2.772, 8.696], [7.678, 8.925, 10.647], [5.697, 9.625, 5.517], [1.774, 3.389, 8.05], [0.868, 7.009, 10.269], [5.662, 4.224, 6.582], [5.74, 4.314, 13.376], [3.788, 7.325, 8.349], [6.223, 8.628, 9.903], [4.36, 4.426, 23.324], [7.86, 9.679, 23.342], [6.11, 1.762, 22.227], [7.86, 0.647, 21.95], [2.733, 7.302, 19.949], [8.137, 7.553, 17.708], [6.112, 8.384, 23.711], [4.361, 3.173, 21.739], [7.864, 8.428, 21.757], [9.493, 1.871, 16.186], [2.596, 9.823, 19.797], [6.108, 5.573, 23.757], [6.107, 0.328, 23.763], [2.565, 2.001, 19.982], [6.038, 2.033, 20.088], [0.308, 3.428, 16.364], [4.368, 8.737, 19.583], [6.049, 6.01, 18.524], [6.223, 7.262, 20.072], [4.36, 0.646, 21.942], [9.656, 6.02, 18.282], [0.902, 3.454, 19.664], [4.36, 9.68, 23.339], [0.86, 0.647, 21.943], [0.86, 4.428, 23.33], [7.833, 3.513, 19.648], [4.362, 8.426, 21.756], [6.126, 0.804, 18.473], [7.858, 4.426, 23.328], [7.846, 1.166, 13.649], [2.61, 0.33, 23.76], [7.76, 5.011, 18.199], [7.843, 10.184, 18.189], [9.707, 5.12, 16.274], [2.612, 7.016, 22.236], [9.606, 3.134, 23.703], [9.668, 2.01, 20.07], [0.822, 10.21, 18.06], [4.286, 3.546, 19.66], [0.871, 8.698, 19.591], [9.613, 8.386, 23.713], [7.906, 8.689, 19.615], [9.676, 4.554, 19.73], [1.02, 4.705, 17.902], [7.861, 5.902, 21.944], [9.609, 1.765, 22.231], [0.753, 7.258, 18.237], [9.612, 7.017, 22.238], [2.612, 5.575, 23.757], [2.888, 6.744, 16.793], [9.625, 9.805, 19.876], [9.44, 7.241, 20.05], [2.515, 4.588, 19.96], [2.611, 3.134, 23.695], [0.855, 3.174, 21.745], [9.611, 0.329, 23.764], [2.61, 1.763, 22.226], [7.86, 3.174, 21.742], [4.345, 10.261, 18.121], [9.61, 5.574, 23.757], [0.862, 5.899, 21.943], [3.354, 9.119, 15.508], [0.86, 8.425, 21.756], [9.562, 0.812, 18.43], [0.86, 9.681, 23.338], [6.111, 7.017, 22.236], [6.109, 3.132, 23.696], [2.587, 0.767, 18.311], [6.071, 4.545, 19.985], [7.824, 2.149, 18.214], [4.361, 5.899, 21.939], [2.61, 8.387, 23.71], [9.574, 6.833, 12.15], [7.826, 1.334, 15.333], [0.797, 2.227, 17.979], [4.514, 2.267, 16.143], [4.279, 5.119, 18.344], [5.003, 3.991, 15.867], [2.821, 1.51, 15.921], [8.829, 5.673, 14.721], [6.074, 1.143, 16.199], [2.312, 1.587, 14.102], [4.328, 2.26, 18.044], [7.064, 5.72, 15.171], [7.752, 8.349, 16.025], [4.919, 7.675, 17.909], [7.371, 3.186, 15.209], [4.208, 7.704, 15.948], [6.113, 9.793, 19.904], [9.528, 4.454, 13.57], [3.005, 6.075, 13.304], [8.905, 7.627, 14.491], [1.426, 0.811, 12.725], [2.496, 6.017, 18.477], [5.994, 8.236, 15.707]]}, "structure_after_r2SCAN": {"cell_angstrom": [10.5, 10.5, 29.0], "elements": "Si O O O O O Si Si Si O O Si O O O O Si O Si O O Si Si O O O Si O O Si O O Si Si O Si O Si O O Si Si Si O O O O O Si O O O O O O O O O Si O O O Si O Si O Si O O O Si O Hf Hf Hf O O O O O O O O O O O O Hf Hf Hf O O Hf Hf Hf O Hf Hf O Hf Hf O O O O O Hf O O O Hf Hf O Hf O O O Hf O Hf O O O O O O O O Hf O O O O O O Hf Hf Hf O Hf O O O O O W O Ga O O O Ga O Ga O O Ga O O W O O Ga O O Ga O", "tags": "11100010111010010101100000010100011110001100100101010010101101101001010122221122211221111112112221212121112211112111221221111222221221212221112211111111111111111111111", "positions_angstrom": [[9.806, 6.825, 10.446], [9.144, 5.459, 9.849], [4.89, 0.478, 10.087], [1.648, 9.165, 5.614], [3.771, 7.743, 5.236], [7.476, 1.032, 5.877], [0.591, 4.187, 13.186], [8.667, 5.42, 8.29], [6.32, 4.407, 14.748], [1.038, 2.933, 14.209], [3.97, 2.448, 13.535], [5.131, 8.196, 6.023], [10.266, 9.411, 12.486], [7.151, 5.95, 8.17], [3.136, 3.356, 7.179], [7.78, 8.695, 12.2], [9.757, 3.975, 6.268], [8.285, 10.106, 15.251], [4.71, 3.02, 7.151], [3.098, 2.338, 10.508], [1.996, 4.335, 9.365], [0.182, 9.459, 6.23], [2.316, 7.725, 5.932], [6.136, 0.165, 7.899], [9.752, 8.157, 5.893], [8.655, 4.036, 7.456], [6.038, 0.501, 6.34], [1.814, 9.407, 10.712], [9.465, 2.635, 5.463], [2.365, 3.746, 10.825], [4.958, 1.707, 6.213], [1.26, 6.576, 5.513], [10.224, 6.617, 6.078], [2.13, 7.836, 10.742], [1.018, 3.73, 11.689], [4.654, 2.063, 10.08], [4.35, 6.61, 14.21], [5.891, 5.716, 7.181], [1.317, 1.88, 8.481], [0.708, 3.971, 6.985], [6.146, 10.207, 9.421], [4.716, 3.462, 12.505], [0.189, 0.71, 8.64], [9.818, 6.382, 7.649], [7.609, 0.01, 10.131], [0.458, 9.828, 7.806], [9.933, 0.17, 5.514], [5.475, 2.772, 11.27], [9.016, 1.282, 6.23], [1.483, 5.352, 13.833], [6.062, 6.858, 6.007], [-0.008, 0.522, 10.252], [9.345, 1.273, 7.851], [4.539, 5.926, 8.073], [3.472, 7.537, 9.887], [2.402, 7.455, 7.542], [8.924, 8.104, 9.915], [9.585, 5.311, 5.34], [0.765, 10.325, 11.537], [3.499, 4.505, 11.846], [4.741, 8.423, 7.594], [2.414, 7.45, 12.242], [9.206, 8.238, 12.85], [5.104, 2.772, 8.696], [7.703, 8.933, 10.597], [5.697, 9.625, 5.517], [1.774, 3.389, 8.05], [0.872, 6.992, 10.117], [5.662, 4.224, 6.582], [5.785, 4.4, 13.203], [3.788, 7.325, 8.349], [6.237, 8.621, 9.886], [4.328, 4.317, 22.916], [7.828, 9.57, 22.934], [6.078, 1.653, 21.819], [7.828, 0.538, 21.542], [2.712, 7.229, 19.535], [8.1, 7.48, 17.376], [6.08, 8.276, 23.303], [4.329, 3.064, 21.331], [7.832, 8.319, 21.348], [9.49, 1.85, 15.808], [2.574, 9.745, 19.386], [6.076, 5.465, 23.348], [6.075, 0.219, 23.355], [2.546, 1.917, 19.572], [6.052, 1.948, 19.693], [0.293, 3.385, 16.05], [4.344, 8.66, 19.191], [6.015, 5.919, 18.109], [6.186, 7.167, 19.67], [4.328, 0.537, 21.534], [9.614, 5.96, 17.954], [0.915, 3.384, 19.297], [4.328, 9.572, 22.931], [0.828, 0.538, 21.534], [0.828, 4.319, 22.921], [7.8, 3.407, 19.242], [4.33, 8.317, 21.347], [6.089, 0.73, 18.078], [7.827, 4.317, 22.919], [7.756, 1.298, 13.284], [2.578, 0.222, 23.352], [7.738, 4.926, 17.834], [7.792, 10.068, 17.74], [9.716, 5.08, 16.005], [2.58, 6.907, 21.828], [9.575, 3.025, 23.294], [9.613, 1.912, 19.668], [0.802, 10.137, 17.649], [4.242, 3.502, 19.291], [0.85, 8.636, 19.188], [9.581, 8.278, 23.304], [7.856, 8.611, 19.23], [9.669, 4.448, 19.317], [1.126, 4.636, 17.538], [7.829, 5.793, 21.536], [9.577, 1.656, 21.823], [0.71, 7.19, 17.856], [9.58, 6.908, 21.829], [2.58, 5.466, 23.349], [2.887, 6.925, 16.442], [9.585, 9.721, 19.445], [9.4, 7.159, 19.678], [2.5, 4.506, 19.67], [2.579, 3.026, 23.286], [0.824, 3.065, 21.337], [9.579, 0.221, 23.356], [2.578, 1.654, 21.817], [7.828, 3.066, 21.334], [4.319, 10.178, 17.707], [9.578, 5.466, 23.349], [0.83, 5.79, 21.535], [3.369, 9.223, 15.054], [0.828, 8.316, 21.347], [9.533, 0.731, 18.022], [0.828, 9.572, 22.93], [6.079, 6.908, 21.827], [6.077, 3.024, 23.288], [2.565, 0.701, 17.896], [6.034, 4.459, 19.562], [7.796, 2.054, 17.786], [4.33, 5.79, 21.53], [2.578, 8.278, 23.301], [9.65, 6.871, 12.068], [7.798, 1.372, 14.976], [0.745, 2.156, 17.618], [4.523, 2.309, 15.793], [4.194, 5.106, 17.988], [5.067, 4.05, 15.687], [2.813, 1.496, 15.716], [8.838, 5.704, 14.51], [6.044, 1.151, 15.788], [2.352, 1.545, 13.928], [4.36, 2.207, 17.689], [7.078, 5.802, 14.998], [7.746, 8.44, 15.789], [4.992, 7.649, 17.508], [7.434, 3.26, 14.982], [4.236, 7.844, 15.596], [6.081, 9.728, 19.515], [9.534, 4.464, 13.367], [2.974, 6.1, 13.203], [8.976, 7.637, 14.38], [1.544, 0.801, 12.536], [2.472, 5.994, 18.044], [6.004, 8.416, 15.348]]}, "run_times": ["melt and quench of 2 cells with the learned potential PET-MAD, 64 runs (167 atoms): 2,090 to 6,713 s each on 4 vCPUs (AMD EPYC, Intel Xeon).", "r²SCAN relaxation, 127 runs (167 atoms): 114 to 1,337 s each on 16 vCPUs (AMD EPYC, Intel Xeon).", "HSE06 single point, 4 runs (167 atoms): 432 to 1,443 s each on 16 vCPUs (AMD EPYC, Intel Xeon)."]}